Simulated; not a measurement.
{"material": "amorphous SiO₂/largely crystalline HfO₂ with an oxide layer of Tc, at 10.9×10¹⁴ cations/cm²", "family": "thinner and thicker dipole layers between amorphous silica and largely crystalline hafnia", "design": {"dopant": "Tc", "codopant": null, "share": 50, "cations": 12}, "added_cations_1e14_per_cm2": {"Tc": 10.88}, "method": "Learned potentials made this structure. NEP89 quenched the two films, and PET-MAD relaxed them, and then, with every mass set to 25 u, melted the middle of the stack at 5000 K, held it at 3200 K for 4.5 ps, cooled it to 1400 K in 9 ps and then to 100 K, and relaxed it. r²SCAN at 500 eV (PAW, Γ point, dipole correction) then relaxed it for up to 12 steps, towards 0.12 eV/Å. Atoms tagged 0 stayed where the potentials put them, and those tagged 2 moved as one body. The undoped stacks' and crystalline oxides' values were calculated beforehand in the DFT code, with the same PAW files. A threshold shift is the vacuum step of a blank, which is the same stack with a layer of HfO₂, less this stack's. In trials with Tc alone, at eight cations a cell, no chain of bonds joined the silica to the hafnia in 8 of 11 cells. The shift of such a cell is that of two separate faces with the oxide between them, and not of a bonded gate stack. The blank's layer has as many cations as this one. What HSE06 adds to the blank is taken from a blank with eight. No cell was tested for whether bonds still join the silica to the hafnia.", "check_against_measurements": "At this dose the method failed its check. With La, Al and Y, mean shifts from the blank were 0.37 V off, where predicting no shift gives 0.29, though the three came out in the measured order. From the stack with no layer, which wasn't the check's zero, they were 0.20 V off. The measured values were interpolated or scaled from other doses, and the other elements and quantities are unchecked at this one. No measured shift was compared for Tc.", "limits": "There is no silicon channel, gate metal or fixed charge, and the layer was put at the interface by hand. The potentials have no explicit long-range electrostatics. PET-MAD's energies favour large dipoles more than r²SCAN's do, so it probably exaggerates differences between layers. The slab's free faces can set its gap. The melt's height is fixed by an assumed volume for each oxide, which the added thickness mostly repeats.", "note": "This is one small glass. Its step scatters from glass to glass by 0.6 to 1.2 V, depending on the layer, so only the mean of many is a prediction. A state's shares are as the DFT code divides it among the atoms, and another division would give other shares.", "zero_of_the_shifts": "The blank only adds HfO₂ to HfO₂, which should shift nothing, yet its vacuum step lies 0.41 ± 0.05 V from that of the stack with no layer, for an unknown cause. So the zero of these shifts is unsure by about that much, and those from the blank were mostly more negative than the measured ones.", "left_out_of_the_mean_because": "the gap was under 0.2 eV", "r2SCAN": {"vacuum_step_hafnia_less_silica_eV": -2.635, "slab_gap_eV": 0.0, "highest_filled_state_shares": {"O": 0.67, "Si": 0.02, "Hf": 0.02, "Tc": 0.29}, "lowest_empty_state_shares": {"O": 0.69, "Si": 0.02, "Hf": 0.02, "Tc": 0.27}, "threshold_shift_V": 0.98, "largest_force_left_eV_per_angstrom": 0.462, "dopants": {"Tc": {"effective_coordination_number": 4.05, "oxygen_bond_angstrom": 1.734, "share_of_its_oxygens_on_Si": 0.02, "share_of_its_oxygens_on_Hf": 0.37}}, "Si_O_Si_bridges": 47, "oxygens_on_one_Si": 2, "O_O_bonds": 0}, "structure_from_the_learned_potentials": {"cell_angstrom": [10.5, 10.5, 35.0], "elements": "O Si O O Si O O O O O O O Si Si O O Si Si O O Si O O O O O O Si Si O Si Si O Si Si Si O Si O O O Si Si O O O O O Si Si O O Si Si O O O O O O Si O O O O Si O O O O Si O O O O Hf O O Hf O O O O O O O Hf O O O O O O Hf O O O O Hf O O O Hf Hf O O Hf Hf O O O O O O O O Hf O Hf O Hf Hf O Hf O Hf O Hf O Hf Hf O Hf O O Hf O Hf Hf O O Hf O Hf O O O O O Tc O O Tc O Tc O O O O O O Tc O O Tc O Tc O O O O O Tc Tc O Tc O O O O O O O Tc O O O O O O O Tc O O O Tc O O", "tags": "111010100010011100000100100111111011000101011111000100100001010010110010122222112211112221212122112212111122211111121222122221212111212122211211111111111111111111111111111111111111111111111111111111", "positions_angstrom": [[1.979, 3.034, 9.741], [1.954, 8.014, 11.806], [10.203, 1.978, 10.942], [10.174, 3.996, 5.106], [6.043, 1.575, 11.738], [6.128, 1.006, 5.583], [5.785, 1.53, 10.147], [4.032, 7.667, 8.207], [0.287, 7.834, 7.421], [8.171, 8.088, 7.771], [5.276, 0.245, 12.326], [9.475, 1.37, 5.497], [5.433, 10.312, 6.478], [3.484, 3.282, 9.114], [9.804, 8.374, 9.729], [8.99, 10.127, 11.404], [9.619, 8.668, 8.171], [2.504, 10.096, 6.739], [2.319, 4.42, 5.484], [2.261, 8.677, 5.937], [0.765, 8.012, 5.877], [6.83, 7.037, 9.791], [1.303, 0.606, 6.366], [10.314, 9.224, 5.266], [5.756, 8.152, 11.992], [5.412, 8.695, 6.16], [7.575, 3.194, 5.407], [2.137, 5.008, 12.8], [4.656, 9.332, 11.772], [3.721, 4.784, 12.639], [6.781, 7.042, 11.402], [8.789, 1.146, 10.888], [10.178, 4.248, 9.729], [4.936, 7.294, 6.903], [4.983, 4.39, 11.701], [0.642, 3.283, 10.599], [6.409, 2.52, 7.71], [6.594, 1.3, 8.771], [6.242, 6.45, 7.35], [3.967, 1.863, 8.606], [8.523, 5.543, 8.329], [9.486, 8.603, 11.298], [10.264, 0.127, 6.15], [8.131, 1.18, 9.38], [1.142, 4.04, 11.951], [3.193, 8.914, 12.422], [4.402, 4.13, 10.207], [6.163, 5.551, 11.786], [9.132, 2.937, 5.814], [0.816, 5.0, 5.738], [6.099, 10.469, 7.961], [2.274, 7.916, 10.203], [6.217, 2.586, 6.085], [9.75, 4.507, 8.203], [1.895, 6.554, 12.483], [9.269, 3.171, 7.418], [0.504, 5.069, 7.336], [4.152, 6.164, 6.026], [0.719, 6.55, 5.173], [4.391, 9.433, 10.174], [3.755, 4.588, 6.257], [1.745, 4.691, 14.361], [2.544, 9.824, 8.331], [3.454, 4.271, 7.821], [0.43, 8.539, 12.044], [7.463, 6.754, 8.343], [5.48, 2.969, 12.326], [7.657, 1.675, 11.938], [3.888, 0.28, 6.337], [4.923, 3.544, 5.758], [3.306, 8.705, 9.218], [9.679, 10.195, 7.613], [3.872, 0.659, 26.189], [2.683, 2.394, 27.874], [10.458, 2.385, 28.069], [4.088, 7.635, 28.365], [2.716, 0.636, 29.826], [7.967, 0.637, 29.826], [10.328, 0.725, 24.624], [0.409, 6.02, 24.942], [10.451, 5.882, 28.074], [7.961, 4.136, 29.84], [1.363, 7.802, 25.955], [9.032, 4.238, 26.236], [10.354, 7.38, 23.025], [5.017, 6.197, 19.961], [9.334, 4.132, 28.365], [2.712, 4.134, 29.835], [0.277, 0.63, 29.884], [1.17, 6.421, 17.468], [2.675, 5.879, 27.877], [1.214, 4.065, 26.036], [7.925, 5.88, 27.879], [7.59, 5.746, 25.748], [7.934, 2.396, 27.879], [10.458, 9.38, 28.066], [9.088, 0.537, 26.229], [8.638, 5.285, 23.898], [1.425, 2.384, 29.457], [7.964, 7.633, 29.83], [8.996, 8.786, 16.347], [5.523, 7.64, 29.894], [4.816, 7.378, 24.413], [4.78, 0.61, 20.279], [0.895, 3.559, 16.891], [0.949, 2.355, 24.295], [4.088, 4.136, 28.364], [6.676, 2.388, 29.462], [5.204, 9.384, 28.073], [4.755, 0.914, 22.313], [0.749, 9.299, 21.19], [3.837, 7.609, 26.254], [9.124, 7.594, 26.087], [3.656, 4.147, 26.283], [6.151, 2.343, 24.074], [0.273, 7.633, 29.889], [7.45, 2.464, 25.738], [5.527, 0.636, 29.887], [9.339, 7.631, 28.362], [5.52, 4.136, 29.893], [2.555, 9.458, 25.777], [4.093, 0.638, 28.361], [2.712, 7.633, 29.832], [6.671, 5.885, 29.465], [5.209, 2.389, 28.072], [7.704, 9.366, 25.786], [5.201, 5.888, 28.078], [5.03, 0.629, 24.445], [2.682, 9.383, 27.876], [2.348, 5.807, 25.842], [4.706, 2.95, 22.647], [3.085, 4.489, 18.862], [1.424, 9.38, 29.457], [1.344, 0.62, 26.019], [7.934, 9.383, 27.877], [2.464, 2.467, 25.787], [0.27, 4.132, 29.891], [9.344, 0.632, 28.359], [6.674, 9.385, 29.459], [6.279, 5.838, 23.823], [8.905, 4.323, 21.425], [1.42, 5.88, 29.461], [9.292, 0.657, 22.538], [10.308, 4.021, 24.587], [6.739, 9.894, 23.615], [6.48, 3.864, 21.939], [5.534, 1.092, 18.522], [10.484, 0.914, 19.615], [4.955, 9.088, 20.264], [0.119, 4.656, 21.122], [8.957, 2.407, 24.434], [1.432, 1.31, 21.917], [1.217, 0.295, 20.576], [8.802, 7.212, 18.587], [7.897, 10.188, 22.245], [5.056, 7.582, 22.307], [6.502, 4.197, 26.003], [6.954, 0.485, 21.047], [7.693, 2.282, 17.003], [6.189, 0.313, 15.86], [4.026, 9.301, 24.296], [5.824, 6.428, 16.198], [2.66, 7.454, 21.359], [3.601, 2.237, 24.136], [8.084, 8.451, 17.712], [8.326, 7.534, 11.817], [1.953, 7.89, 17.726], [5.796, 4.006, 19.003], [6.916, 5.183, 16.457], [1.028, 9.421, 24.24], [6.551, 7.66, 25.605], [0.816, 4.576, 22.727], [7.406, 5.248, 22.48], [10.465, 7.87, 24.595], [0.346, 6.164, 20.435], [6.142, 1.65, 16.882], [8.395, 8.765, 21.548], [3.292, 7.713, 18.902], [2.559, 8.46, 16.262], [4.29, 2.585, 20.572], [6.523, 0.541, 25.89], [3.984, 4.662, 21.68], [2.868, 0.25, 19.799], [4.207, 7.565, 20.76], [6.376, 7.882, 17.225], [5.114, 2.818, 16.235], [3.405, 6.069, 24.196], [9.104, 9.296, 24.324], [7.395, 6.494, 21.399], [0.828, 9.009, 18.345], [0.812, 3.508, 20.122], [4.392, 4.341, 19.878], [2.291, 1.964, 15.166], [7.925, 9.821, 18.674], [5.832, 6.83, 14.572], [1.145, 3.189, 15.273], [4.279, 5.941, 16.655], [10.209, 2.628, 14.611]]}, "structure_after_r2SCAN": {"cell_angstrom": [10.5, 10.5, 35.0], "elements": "O Si O O Si O O O O O O O Si Si O O Si Si O O Si O O O O O O Si Si O Si Si O Si Si Si O Si O O O Si Si O O O O O Si Si O O Si Si O O O O O O Si O O O O Si O O O O Si O O O O Hf O O Hf O O O O O O O Hf O O O O O O Hf O O O O Hf O O O Hf Hf O O Hf Hf O O O O O O O O Hf O Hf O Hf Hf O Hf O Hf O Hf O Hf Hf O Hf O O Hf O Hf Hf O O Hf O Hf O O O O O Tc O O Tc O Tc O O O O O O Tc O O Tc O Tc O O O O O Tc Tc O Tc O O O O O O O Tc O O O O O O O Tc O O O Tc O O", "tags": "111010100010011100000100100111111011000101011111000100100001010010110010122222112211112221212122112212111122211111121222122221212111212122211211111111111111111111111111111111111111111111111111111111", "positions_angstrom": [[1.978, 3.093, 9.759], [1.947, 8.035, 11.787], [10.187, 1.994, 10.946], [10.174, 3.996, 5.106], [6.007, 1.617, 11.746], [6.128, 1.006, 5.583], [5.754, 1.605, 10.128], [4.032, 7.667, 8.207], [0.287, 7.834, 7.421], [8.171, 8.088, 7.771], [5.242, 0.284, 12.3], [9.475, 1.37, 5.497], [5.433, 10.312, 6.478], [3.482, 3.38, 9.176], [9.798, 8.41, 9.738], [8.979, 10.153, 11.436], [9.619, 8.668, 8.171], [2.504, 10.096, 6.739], [2.319, 4.42, 5.484], [2.261, 8.677, 5.937], [0.765, 8.012, 5.877], [6.836, 7.035, 9.797], [1.303, 0.606, 6.366], [10.314, 9.224, 5.266], [5.77, 8.204, 11.968], [5.412, 8.695, 6.16], [7.575, 3.194, 5.407], [2.112, 5.038, 12.811], [4.645, 9.354, 11.754], [3.698, 4.808, 12.669], [6.791, 7.078, 11.405], [8.779, 1.159, 10.901], [10.171, 4.259, 9.733], [4.936, 7.294, 6.903], [4.973, 4.457, 11.74], [0.627, 3.304, 10.614], [6.409, 2.52, 7.71], [6.594, 1.3, 8.771], [6.242, 6.45, 7.35], [4.017, 1.891, 8.838], [8.523, 5.543, 8.329], [9.485, 8.633, 11.306], [10.264, 0.127, 6.15], [8.102, 1.165, 9.402], [1.134, 4.04, 11.976], [3.192, 8.924, 12.409], [4.406, 4.231, 10.23], [6.157, 5.602, 11.831], [9.132, 2.937, 5.814], [0.816, 5.0, 5.738], [6.099, 10.469, 7.961], [2.272, 7.923, 10.192], [6.217, 2.586, 6.085], [9.75, 4.507, 8.203], [1.872, 6.57, 12.441], [9.269, 3.171, 7.418], [0.504, 5.069, 7.336], [4.152, 6.164, 6.026], [0.719, 6.55, 5.173], [4.386, 9.451, 10.159], [3.755, 4.588, 6.257], [1.711, 4.796, 14.381], [2.544, 9.824, 8.331], [3.454, 4.271, 7.821], [0.434, 8.579, 12.044], [7.463, 6.754, 8.343], [5.454, 3.013, 12.316], [7.619, 1.704, 11.918], [3.888, 0.28, 6.337], [4.923, 3.544, 5.758], [3.306, 8.706, 9.21], [9.679, 10.195, 7.613], [3.864, 0.686, 26.163], [2.658, 2.411, 27.864], [10.433, 2.402, 28.059], [4.063, 7.652, 28.354], [2.691, 0.654, 29.815], [7.942, 0.654, 29.815], [10.337, 0.731, 24.633], [0.388, 6.064, 24.93], [10.426, 5.899, 28.063], [7.936, 4.153, 29.83], [1.33, 7.828, 26.015], [9.018, 4.249, 26.21], [10.339, 7.452, 23.038], [4.968, 6.314, 20.148], [9.31, 4.149, 28.354], [2.687, 4.151, 29.824], [0.252, 0.648, 29.874], [1.606, 6.872, 16.943], [2.65, 5.897, 27.867], [1.195, 4.074, 25.958], [7.9, 5.897, 27.869], [7.542, 5.734, 25.735], [7.909, 2.413, 27.868], [10.433, 9.397, 28.055], [9.065, 0.567, 26.226], [8.584, 5.281, 23.9], [1.4, 2.402, 29.446], [7.939, 7.65, 29.82], [9.442, 8.772, 16.351], [5.498, 7.657, 29.884], [4.8, 7.39, 24.42], [4.964, 0.75, 20.176], [0.8, 3.961, 16.986], [0.964, 2.34, 24.23], [4.063, 4.153, 28.354], [6.651, 2.405, 29.451], [5.179, 9.402, 28.062], [4.84, 0.956, 22.249], [0.604, 9.636, 20.664], [3.818, 7.639, 26.251], [9.121, 7.585, 26.067], [3.634, 4.176, 26.253], [6.189, 2.37, 24.052], [0.248, 7.65, 29.879], [7.449, 2.469, 25.731], [5.502, 0.653, 29.876], [9.314, 7.648, 28.351], [5.496, 4.153, 29.883], [2.581, 9.49, 25.769], [4.068, 0.655, 28.35], [2.687, 7.65, 29.821], [6.646, 5.902, 29.454], [5.184, 2.406, 28.061], [7.69, 9.395, 25.786], [5.176, 5.905, 28.068], [5.042, 0.665, 24.381], [2.657, 9.401, 27.866], [2.336, 5.809, 25.838], [4.756, 2.979, 22.599], [2.98, 4.702, 18.996], [1.399, 9.398, 29.446], [1.341, 0.636, 26.018], [7.909, 9.4, 27.867], [2.474, 2.479, 25.74], [0.245, 4.149, 29.88], [9.32, 0.65, 28.349], [6.649, 9.402, 29.448], [6.203, 5.852, 23.892], [8.833, 4.755, 21.231], [1.395, 5.897, 29.45], [9.436, 0.658, 22.564], [10.277, 4.011, 24.527], [6.855, 9.986, 23.517], [6.445, 4.008, 21.879], [5.821, 1.198, 18.46], [10.898, 1.295, 18.97], [5.292, 9.206, 20.249], [0.085, 4.903, 21.042], [8.972, 2.399, 24.43], [1.504, 1.575, 21.448], [1.361, 0.54, 20.116], [9.034, 7.218, 18.532], [7.994, 10.305, 22.151], [5.048, 7.736, 22.359], [6.483, 4.18, 26.041], [7.13, 0.734, 20.999], [8.23, 2.332, 17.382], [7.19, 0.042, 16.215], [4.051, 9.337, 24.297], [5.987, 6.546, 16.147], [2.739, 8.078, 21.372], [3.639, 2.241, 24.101], [8.427, 8.513, 17.654], [8.331, 7.562, 11.83], [2.424, 8.227, 17.501], [5.662, 4.217, 18.939], [7.078, 5.275, 16.145], [1.074, 9.404, 24.233], [6.552, 7.712, 25.612], [0.68, 4.569, 22.665], [7.359, 5.409, 22.466], [10.486, 7.884, 24.645], [0.585, 6.4, 20.494], [6.824, 1.524, 16.962], [8.444, 8.898, 21.408], [3.427, 7.865, 18.967], [3.442, 8.831, 16.287], [4.387, 2.674, 20.502], [6.504, 0.533, 25.851], [3.86, 4.653, 21.729], [3.121, 0.28, 19.62], [4.276, 7.855, 20.767], [6.708, 7.944, 17.146], [5.939, 2.473, 15.898], [3.322, 6.164, 24.176], [9.15, 9.293, 24.36], [7.277, 6.795, 21.588], [1.281, 9.399, 17.945], [0.625, 3.748, 19.972], [4.334, 4.496, 19.934], [1.981, 2.097, 15.36], [8.346, 9.85, 18.683], [5.716, 7.03, 14.568], [0.967, 3.438, 15.4], [4.538, 6.059, 16.859], [9.967, 3.01, 14.783]]}, "run_times": ["melt and quench of 2 cells with the learned potential PET-MAD, 64 runs (198 atoms): 2,517 to 8,341 s each on 4 vCPUs (AMD EPYC, Intel Xeon).", "r²SCAN relaxation, 91 runs (198 atoms): 390 to 1,770 s each on 16 vCPUs (AMD EPYC, Intel Xeon).", "HSE06 single point (198 atoms): 1,706 s on 16 vCPUs (AMD EPYC).", "r²SCAN relaxation, 2 runs (198 atoms): 1,779 to 1,845 s each on 16 vCPUs (AMD EPYC, Intel Xeon)."]}